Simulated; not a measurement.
{"formula": "Ca8Ag2Al", "space_group": "C2/m", "property": "Bader charges", "method": {"name": "r²SCAN, with Bader's analysis of the density", "program": "our DFT code", "known_error": "In our tests on over 100 crystals, our DFT code's and VASP's mean charges of an element differed by 0.01 e in the median, and by about 0.3 e at most, in perchlorates, where our DFT code's match a calculation with all the electrons."}, "notes": ["Sites are numbered by element in the order of the structure's list, and are given only where an element's atoms differ by 0.05 e or more.", "A Bader charge is not an oxidation state: in a salt it's usually smaller, and in an alloy it also counts how the atoms share the space.", "Our own script averages the atoms' charges, and gives any maximum of the density on a bond between two like atoms of a non-metal or metalloid to those atoms.", "Electrons between the atoms, as in an electride, count as an atom's unless the density has a maximum there."], "values": {"mean_charges_e": {"Ca": 1.12, "Ag": -2.95, "Al": -3.05}, "charges_of_unlike_sites_e": {"Ca1": 1.18, "Ca2": 1.18, "Ca3": 1.05}, "mean_basin_volumes_Å3": {"Ca": 20.8, "Ag": 62.3, "Al": 72.5}}, "structure": {"cell": {"a": 9.384, "b": 13.933, "c": 5.759, "beta": 105.05}, "sites": [["Ca", "4g", 0, 0.2355, 0], ["Ca", "4i", 0.3694, 0, 0.1829], ["Ca", "8j", 0.1943, 0.1272, 0.5861], ["Ag", "4h", 0, 0.317, 0.5], ["Al", "2a", 0, 0, 0]], "relaxed_in": "r²SCAN", "starting_structure": "a calculated one from the Alexandria database"}, "ground_state": {"method": "r²SCAN", "program": "our DFT code", "energy_above_hull_meV_per_atom": 72, "magnetic_order": "none"}, "run_times": {"this_property": ["Our DFT code, r²SCAN single point with Bader charges (11 atoms, 270 k-points): 21 s on 16 vCPUs (AMD EPYC)."]}}